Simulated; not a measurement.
{"formula": "Zr4Sn", "space_group": "Imma", "property": "Bader charges", "method": {"name": "r²SCAN, with Bader's analysis of the density", "program": "our DFT code", "known_error": "In our tests on over 100 crystals, our DFT code's and VASP's mean charges of an element differed by 0.01 e in the median, and by about 0.3 e at most, in perchlorates, where our DFT code's match a calculation with all the electrons."}, "notes": ["Sites are numbered by element in the order of the structure's list, and are given only where an element's atoms differ by 0.05 e or more.", "A Bader charge is not an oxidation state: in a salt it's usually smaller, and in an alloy it also counts how the atoms share the space.", "Our own script averages the atoms' charges, and gives any maximum of the density on a bond between two like atoms of a non-metal or metalloid to those atoms.", "Electrons between the atoms, as in an electride, count as an atom's unless the density has a maximum there.", "The values leave out spin–orbit coupling."], "structure": {"cell": {"a": 4.937, "b": 6.092, "c": 14.836}, "sites": [["Zr", "4a", 0, 0, 0], ["Zr", "4e", 0, 0.25, 0.4015], ["Zr", "8h", 0, 0.005, 0.1979], ["Sn", "4e", 0, 0.25, 0.6105]], "relaxed_in": "r²SCAN", "starting_structure": "a calculated one from the Alexandria database"}, "values": {"mean_charges_e": {"Zr": 0.38, "Sn": -1.51}, "charges_of_unlike_sites_e": {"Zr1": 0.38, "Zr2": 0.69, "Zr3": 0.22}, "mean_basin_volumes_Å3": {"Zr": 20.5, "Sn": 29.7}}, "ground_state": {"method": "r²SCAN", "program": "our DFT code", "energy_above_hull_meV_per_atom": 105, "magnetic_order": "none"}, "run_times": {"this_property": ["Our DFT code, r²SCAN single point with Bader charges (10 atoms, 384 k-points): 85 s on 4 vCPUs (Intel Xeon)."]}}